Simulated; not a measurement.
{"formula": "Sc2CoGe3", "space_group": "Cm", "property": "optical response and colour of a metal", "method": {"name": "r²SCAN", "program": "dft", "known_error": "In our tests on 21 metals, its reflectance near 633 nm missed the measured one by 4 percentage points in the median, but by 19 to 28 in copper, TiN and AuAl₂, and in an earlier test by 38 in VN."}, "notes": ["The spectrum is that of independent particles, without local fields or spin–orbit coupling. The free electrons' damping isn't calculated, but taken as 0.1 eV. The transitions between bands are smeared by 0.1 eV, and their lifetimes, which would smooth peaks and dips, are left out.", "A reflectance is a flat surface's at normal incidence, and the colour is that of its mirror reflection in daylight. They and ε are means over polarisations. The film is free-standing and has that mean ε, and the sunlight is AM1.5G. The sphere is far smaller than the wavelength, and a value for a range is a mean over photon energy.", "The lowest plasmon is taken as the first energy at which ε₁ rises through zero with an ε₂ under 2, or under 5 if that zero is sharp. The strongest peak of energy loss can lie far higher. Over 8 eV ε₁ often grazes zero, so the plasmon can be many eV wide, and another zero could have counted. Its energy hasn't been tested against measurement.", "The remaining notes are on the crystal's structure and ground state.", "r²SCAN puts the magnetic metals Cr, Fe and Co too low in energy beside many of their compounds, so one that has been made can seem unstable, most of all where that element is among its competing phases."], "structure": {"cell": {"a": 9.809, "b": 4.079, "c": 6.507, "beta": 129.71}, "sites": [["Sc", "2a", 0, 0, 0], ["Sc", "2a", 0.1162, 0, 0.5992], ["Co", "2a", 0.3779, 0, 0.5534], ["Ge", "2a", 0.3854, 0, 0.1971], ["Ge", "2a", 0.667, 0, 0.9254], ["Ge", "2a", 0.7438, 0, 0.4244]], "relaxed_in": "r²SCAN", "starting_structure": "a calculated one from the Alexandria database"}, "values": {"unscreened_plasma_energy_of_free_electrons_eV": 2.96, "least_unscreened_plasma_energy_over_polarisations_eV": 2.4, "polarisation_of_plasmon_and_onset": "in the direction in which the crystal conducts best", "lowest_plasmon_eV": 17.03, "interband_onset_eV": null, "reflectance_percent": {"450 nm": 50, "550 nm": 53, "633 nm": 57, "650 nm": 57}, "permittivity_at_633_nm": {"ε1": 0.39, "ε2": 24}, "interband_ε2": {"0.5 eV": 72, "0.75 eV": 48, "1 eV": 38, "1.25 eV": 30, "1.5 eV": 30, "2 eV": 24, "3 eV": 15, "5 eV": 11}, "colour_CIELAB": {"L*": 78, "a*": 2, "b*": 3, "C*": 3}, "sunlight_absorbed_by_an_opaque_piece_percent": 43, "daylight_through_a_10_nm_film_percent": 22, "width_of_hyperbolic_range_eV": 0.0, "absorption_of_a_small_sphere_in_water_um2_per_um3": {"400 to 700 nm": 14, "700 to 1350 nm": 4.4}, "mean_interband_ε2_from_800_to_2500_nm": 41}, "ground_state": {"method": "r²SCAN", "program": "dft", "energy_above_hull_meV_per_atom": 91, "magnetic_order": "none"}, "notes_on_the_results": {"notes": ["The free electrons' plasma energy is 2.96 eV (3.2 at 56° from a, 3.1 along b and 2.4 at 17° from c). The plasmon is given for light polarised in the direction in which the crystal conducts best. That polarisation's ε₁ first rises through zero at 0.35 eV, but with an ε₂ of 107 that is too damped to count as a plasmon. The lowest zero that is sharp, or has little loss, is the plasmon at 17.03 eV.", "Up to 8 eV, the mean ε₂ of the transitions between bands has a local peak of 79 at 0.4 eV. For light polarised in the direction in which the crystal conducts best, the ε₂ of the transitions between bands is already over 1 at 0.3 eV, the lowest energy that is looked at, so no onset is given. A clear window, in which it stays under 1 just above the plasmon, is looked for only where the plasmon lies under 5 eV.", "At 633 nm, by axis, ε is −6.9 + 29i perpendicular to the bc plane, −0.86 + 19i along b and 8.9 + 25i along c. Depending on the polarisation, the reflectance runs from 53 to 64%, a contrast of 11 points.", "The absorption of a small sphere of it in water has no strong, clear peak between 0.5 and 5 eV, but rises to 49 μm² per μm³ by 5 eV. The sphere's plasmon needs ε₁ near −3.5 and a small ε₂.", "From 1.47 eV to 3.47 eV, ε₁ is negative for one polarisation and positive for another, and that is the widest of several such stretches. But to count as hyperbolic it has to be larger in size than ε₂ in both, and no such range is 0.05 eV wide. Within that stretch it comes nearest at 2.02 eV, where ε is −7.7 + 27i nearly perpendicular to the bc plane and 7.2 + 25i at 3° from c."]}, "run_times": {"this_property": ["r²SCAN single point with independent-particle optics (6 atoms, 648 k-points, 324-point k-mesh for the optics, 87 bands, k·p interpolation between the k-points): 3.2 min on 4 vCPUs (Intel Xeon)."]}}